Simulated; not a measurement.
{"formula": "TaRhAl2", "space_group": "P4/mmm", "property": "Bader charges", "method": {"name": "r²SCAN, with Bader's analysis of the density", "program": "our DFT code", "known_error": "In our tests on over 100 crystals, our DFT code's and VASP's mean charges of an element differed by 0.01 e in the median, and by about 0.3 e at most, in perchlorates, where our DFT code's match a calculation with all the electrons."}, "notes": ["A Bader charge is not an oxidation state: in a salt it's usually smaller, and in an alloy it also counts how the atoms share the space.", "Our own script averages the atoms' charges, and gives any maximum of the density on a bond between two like atoms of a non-metal or metalloid to those atoms.", "Electrons between the atoms, as in an electride, count as an atom's unless the density has a maximum there.", "The values leave out spin–orbit coupling."], "structure": {"cell": {"a": 2.926, "c": 6.932}, "sites": [["Ta", "1a", 0, 0, 0], ["Rh", "1b", 0, 0, 0.5], ["Al", "2h", 0.5, 0.5, 0.2838]], "relaxed_in": "r²SCAN", "starting_structure": "a calculated one from the Alexandria database"}, "values": {"mean_charges_e": {"Ta": -0.28, "Rh": -2.46, "Al": 1.37}, "mean_basin_volumes_Å3": {"Ta": 20.2, "Rh": 22.9, "Al": 8.1}}, "ground_state": {"method": "r²SCAN", "program": "our DFT code", "energy_above_hull_meV_per_atom": 39, "magnetic_order": "none"}, "run_times": {"this_property": ["Our DFT code, r²SCAN single point with Bader charges (4 atoms, 3,468 k-points): 14 s on 4 vCPUs (AMD EPYC)."]}}